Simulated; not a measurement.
{"formula": "Pt5Cu2Ge", "space_group": "Pbam", "property": "electric field gradients and quadrupole couplings", "method": {"name": "r²SCAN", "program": "dft", "known_error": "These runs use's own PAW data, which differ from the ground state's."}, "notes": ["The gradients are for atoms at rest. Vzz is the tensor's principal value of largest size. A coupling is the size of eQVzz/h, for the isotope's tabulated quadrupole moment Q (Stone, IAEA, INDC(NDS)-0833, 2021). A site's number counts its element's sites in the structure's order.", "Spin–orbit coupling is left out, which can move the gradients at and beside Pt. In our tests it moved some heavy elements' by next to nothing, and Bi's in Bi₂Se₃ by over half."], "caution": "Some of these results are doubtful; see the notes after them.", "values": {"sites": {"Pt1": {"Vzz_1e21_V_per_m2": 12.0, "asymmetry": 0.34, "Vzz_axis": "at 61° to its shortest bond (to Cu)"}, "Pt2": {"Vzz_1e21_V_per_m2": 6.75, "asymmetry": 0.93, "Vzz_axis": "along its bonds to Ge and Pt"}, "Pt3": {"Vzz_1e21_V_per_m2": -6.96, "asymmetry": 0.69, "Vzz_axis": "at 89° to its shortest bond (to Ge)"}, "Cu": {"Vzz_1e21_V_per_m2": 1.41, "asymmetry": 0.27, "isotope": "63Cu", "quadrupole_coupling_size_MHz": 7.53, "highest_NQR_line_MHz": 3.81}, "Ge": {"Vzz_1e21_V_per_m2": 6.98, "asymmetry": 0.36, "isotope": "73Ge", "quadrupole_coupling_size_MHz": 33.1, "highest_NQR_line_MHz": 5.46}}}, "structure": {"cell": {"a": 5.409, "b": 10.513, "c": 4.02}, "sites": [["Pt", "2a", 0, 0, 0], ["Pt", "4g", 0.067, 0.2626, 0], ["Pt", "4h", 0.1978, 0.6067, 0.5], ["Cu", "4h", 0.1811, 0.8598, 0.5], ["Ge", "2c", 0, 0.5, 0]], "relaxed_in": "r²SCAN", "starting_structure": "a calculated one from the Alexandria database"}, "ground_state": {"method": "r²SCAN", "program": "dft", "energy_above_hull_meV_per_atom": 11, "magnetic_order": "none"}, "notes_on_the_results": {"notes": ["At Pt2, a coarser mesh of k-points changes the gradient by 7%.", "By Löwdin's projections in the DFT code, Pt1's d orbitals hold 9.10 electrons, and dxy + dx²−y² − (dxz + dyz)/2 − dz² is 0.00, with z along the axis of Vzz; Pt2's d orbitals hold 9.10 electrons, and dxy + dx²−y² − (dxz + dyz)/2 − dz² is +0.08, with z along the axis of Vzz; Pt3's d orbitals hold 9.08 electrons, and dxy + dx²−y² − (dxz + dyz)/2 − dz² is −0.08, with z along the axis of Vzz. These counts move charge from anions to cations, so they compare only between sites with like neighbours, and to about 0.03 electron. A positive imbalance makes Vzz more positive, but uneven p orbitals, which aren't counted, often outweigh it.", "The gradient at Pt1, Pt2 and Pt3 is what is left of large parts that cancel.", "At Cu and Ge, a coarser mesh of k-points may change the gradient by up to a quarter, or by 0.04 × 10²¹ V/m² where it is small.", "We haven't compared a gradient at Pt1, Pt2 and Pt3 with measurement, so the known error doesn't cover it.", "Where the asymmetry is near 1, Vzz's sign and axis say little."]}, "run_times": {"this_property": ["r²SCAN single point with electric field gradients (16 atoms, 768 k-points): 2.4 min on 4 vCPUs (Intel Xeon).", "r²SCAN single point with electric field gradients on a coarser k-mesh as a check (16 atoms, 360 k-points): 79 s on 4 vCPUs (Intel Xeon).", "r²SCAN single point (16 atoms, 360 k-points): 16 s on 16 vCPUs (AMD EPYC).", "Together these used 19 vCPU-minutes."]}}